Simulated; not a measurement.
{"film": "amorphous InGaZnO₄", "defect": "a doubly ionised oxygen vacancy", "series": "Oxygen vacancies in whole cells of amorphous In–Ga–Zn oxides, from film to film", "method": "Plane-wave PAW DFT in our DFT code, at the one k-point (¼, ¼, ¼) and at the film's own fixed lattice. r²SCAN found the structures, with the middle of a smooth cutoff at 330 eV in the searches and then at 540 eV. HSE06, DD-PBE0 and HISS are single points at those structures, at 510 eV. DD-PBE0 has 1/ε∞ = 0.276 of exact exchange, by the film's calculated ε∞, and HISS is a double range-separated hybrid. An even number of electrons was relaxed without spin, and then tested for a lower magnetic state in r²SCAN, but not in the hybrids. \"HSE06, relaxed\" has each structure converged again in HSE06. The search alone was at the k-point (½, ½, ½). A site is named by the metals about its O in the perfect film. A vacancy's site is the O's place that is left over when all O are matched to those by the least movement. The vacancy was relaxed at every O, and again with each near O halfway into it. Further starts came from a learned potential, which relaxed nine hard shakes at every O, and annealed the 16 lowest sites for 16 ps at up to 900 K. The neutral vacancy was relaxed at every O and about the lowest ionised forms, with metals drawn together, but had no anneal of its own, which may raise the level. A neutral form counts only if it keeps its electrons, though one that gives them to the conduction band may lie lower. A minimum or a hop wasn't kept if its atoms that move over 0.5 Å (16 or more, for a neutral form) form a chain across the cell, and so join their own images. A glass can relax for good when it's disturbed. So at low or limiting minima the defect was undone and the film relaxed, and any gain of over 0.05 eV was added back there, and at each minimum that is nearer to that film than to the first. That test can miss a gain, so a low site may still owe some of its depth to one. It can also find a gain that a form hadn't taken, which puts that form too high. A vacancy's O was put back in its own place and in other holes, 24 of them for the lowest sites. A minimum's chain across the cell was counted from the first film. But once the search had ended, up to two refused minima of charge +2 were tested further, if they lay over 0.05 eV under the lowest and had no chain as counted from a film that had relaxed for good. Each was kept if it stayed that low after more tests for a gain, and also after allowing for its change against plain vacancies in a cell four times as large. A gain that those tests found was also added back at any kept minimum that is nearer to its film than to every earlier one. The table's energies are r²SCAN single points at 540 eV on the search's structures. An O's lowest minimum may also be one that the search for hops came upon, and the low sites were searched hardest. The cell's lowest were relaxed again at 540 eV. A linear fit of ours, of the hybrids' energies to interatomic distances, then picked any further minima of charge +2 that a hybrid might put under the lowest, and up to three of those were converged too. One was passed over if it lay in another relaxed film, or if its own or a neighbour's undoing showed a gain in r²SCAN, or by that fit one of over half its depth in a hybrid. No value is the fit's. A formation energy has the Fermi level at the same method's conduction edge, with the atoms at rest, counts O from ½O₂ and H from ½H₂, and has Kumagai and Oba's correction for a charge's images, as the mean over the cell's converged structures at that charge. The level is the Fermi level at which the lowest forms that were found at the two charges tie, wherever they lie in the cell. It's counted from that edge, so one in the gap is negative. Lengths, charges and harmonic wavenumbers are r²SCAN's. In, Ga and Zn count as bonded to O within 2.65, 2.35 and 2.5 Å, and to H within 2.45, 2.2 and 2.25. A bond to O is broken or made if it passes that by 0.15 Å on both sides.", "film's_making": "The film is modelled by 8 cubic, periodic and stoichiometric cells of 168 atoms, with no surface and no hydrogen of their own. A learned potential cooled each from a melt, at 10 K/ps from 1,900 to 700 K, at no pressure. r²SCAN relaxed the cells to zero pressure, though a cube keeps a shear stress of about 1 GPa, and aged them: it put a vacancy (neutral, and +2) or a proton at each O, or a hydride beside each metal atom, relaxed, undid that and relaxed again, and kept any form that was over 0.04 eV lower with no O–O or metal–metal bond. A wider search can still find lower ones. A sputtered or ALD film isn't made so, and its structure may differ.", "known_errors": "In six cells of different compositions, r²SCAN's search for the ionised vacancy went on with more starts at every O, about 65% more hops and a longer anneal at 1,000 K, which lowered the lowest site in two, by 0.05 and 0.15 eV (2 and 10% of the long-range barrier). None of those cells was of lowered density. A minimum that is nearer to several relaxed films than to the first takes the greatest of their gains, which may be too much. At the search's own sites every method takes r²SCAN's gain, which the lowest has in about a third of the cells. Some of a site's depth in a hybrid may be a gain of the film's that r²SCAN lacks. The remaining tests were of defects at single sites in such films. Forms in five compositions were relaxed again in cells eight times as large, in r²SCAN at the lower cutoff and with no new search. Some bare vacancies then gave their electrons to the band, and fell by 0.4 to 1.5 eV (30% of r²SCAN's gap or more), so the small cell can hold forms that a film wouldn't. They were all three neutral ones whose filled level lay within 0.3 eV of the conduction edge, three of 13 from there to 0.7, and seven of nine at +1 within 0.6, but none of 13 deeper forms. With electrons kept at the defect, 39 levels moved by 0.05 eV (root mean square; 4% of that gap), and 81 formation energies by 0.06, but 20 others, in which more than five atoms move over 0.5 Å, by 0.18 (15%). At the same structures, 16 r²SCAN levels differed in VASP by 0.04 eV, and 40 formation energies by 0.07 (root mean squares; 3 and 5% of the gap). From each method's conduction edge, 29 levels lay on average 0.57 eV higher in r²SCAN than in the RPA with G₀W₀'s edge, and 0.40 higher in HSE06 (19 and 14% of G₀W₀'s gap). DD-PBE0's and HISS's differed from the RPA's by 2 and 5% of it (root mean squares), though their gaps are 17% wider.", "lab_check": "We found no measured thermodynamic level or formation energy of this defect in an amorphous film, so those and their trends with composition are unchecked. In crystalline ZnO, each method makes the vacancy deep, with no stable +1 charge, as is observed. Its filled level's depth there was 32% (1.0 eV) less than its absorption peak's energy in HSE06, which misses our bar of 0.8 eV, and 9 to 11% less in DD-PBE0 and HISS. With no bar set, 53 neutral vacancies' filled levels in amorphous InGaZnO₄ were compared with the mean optical depths of states in two sorts of transistor, which were put down to vacancies only by comparison with DFT. On average HSE06's were 17 and 31% too shallow, DD-PBE0's 36 and 13% too deep, and HISS's within 15%. HSE06's gap of amorphous InGaZnO₄ is 21% under measured ones, and DD-PBE0's and HISS's are 8 to 9% over.", "cell": {"name": "cell 4", "atoms": "In24 Ga24 Zn24 O96", "side_Å": 12.96, "film's_density_g/cm³": 5.84, "defects_per_cm³": "5e+20"}, "table_in_r²SCAN": {"columns": "the O that was taken out and its metals; after a plain relaxation, the O whose place is vacant, the furthest move of an atom in Å and the energy; and the energy of the lowest minimum that was found with the first O's place vacant. Energies are in eV, over the table's lowest.", "rows": ["72 InGaZn2 72 1.1 1.59 1.48", "73 In2Ga 164 1.5 0.98 1.20", "74 In2Zn2 74 1.4 2.63 1.70", "75 In3 75 1.2 1.80 1.80", "76 InGaZn2 89 2.6 1.20 1.13", "77 In2Ga 77 0.7 1.84 1.84", "78 InGaZn2 78 0.9 2.05 1.47", "79 InGa2Zn 79 0.5 1.98 1.45", "80 In2Zn2 80 0.8 2.21 2.00", "81 GaZn2 81 1.1 2.32 2.32", "82 In2Zn2 82 0.8 1.09 1.09", "83 InGaZn 83 1.0 1.64 1.48", "84 GaZn3 84 0.7 1.01 1.01", "85 Ga2Zn 85 1.1 2.69 2.09", "86 InGaZn 86 1.1 2.02 2.02", "87 In3 87 0.8 1.32 1.32", "88 In2Ga 108 1.5 1.11 1.84", "89 InZn2 89 1.1 1.20 0.94", "90 GaZn2 90 1.1 2.25 2.25", "91 In2Ga 91 0.4 1.09 0.65", "92 In3Zn 92 1.0 2.38 2.38", "93 In3 93 0.8 1.57 1.57", "94 InGaZn 94 1.1 1.83 1.83", "95 Ga2Zn 95 1.1 2.12 1.86", "96 Ga2Zn2 91 1.7 1.49 0.75", "97 InGaZn 97 0.8 2.25 1.71", "98 In2GaZn 98 0.8 2.05 1.77", "99 GaZn2 122 1.9 1.03 1.49", "100 InZn2 100 0.7 1.19 1.15", "101 InGaZn 128 2.8 1.20 1.58", "102 Ga2Zn2 102 1.2 2.75 2.75", "103 Ga2Zn 103 0.8 3.23 3.23", "104 GaZn2 72 1.7 1.59 none", "105 In3 105 0.7 1.97 1.97", "106 GaZn3 106 0.7 3.39 2.69", "107 InZn3 107 1.5 2.00 1.35", "108 InGa2Zn 108 1.0 1.03 1.03", "109 GaZn2 142 1.7 1.20 none", "110 InGa2 110 0.8 1.94 1.94", "111 InGaZn 111 0.9 1.47 1.47", "112 InGa2 112 1.0 1.75 1.35", "113 Ga3 161 1.6 1.17 2.11", "114 InGa2 114 0.7 1.65 1.65", "115 InZn3 115 0.6 1.92 1.67", "116 In2Zn2 140 1.6 1.63 none", "117 In3Ga 117 0.6 1.05 0.58", "118 InGa2Zn 130 2.5 0.00 1.67", "119 In3Ga 119 0.8 1.70 1.70", "120 In2GaZn 120 1.0 2.63 1.37", "121 InGaZn 121 1.4 1.02 1.02", "122 In2Zn 153 2.3 0.82 1.03", "123 InGa2 164 2.8 0.69 2.22", "124 Ga2Zn 124 0.9 1.43 1.03", "125 Ga2Zn 128 1.8 1.20 none", "126 In3 126 0.8 1.74 1.74", "127 In2Zn 127 0.5 1.51 0.89", "128 InGa2Zn 128 1.3 1.20 1.20", "129 InGaZn2 129 1.2 1.29 1.29", "130 Ga2Zn 130 0.8 0.00 0.00", "131 In3Ga 84 2.4 1.01 3.24", "132 Ga2Zn 132 0.6 1.55 0.32", "133 InGaZn 91 2.7 1.49 1.81", "134 Ga2Zn2 134 1.0 2.48 2.48", "135 InGaZn 135 1.1 2.13 2.13", "136 In3Ga 136 1.1 0.69 0.66", "137 In2Zn 137 0.8 1.89 1.63", "138 In2Ga 138 0.7 1.31 0.78", "139 InGa2 139 0.5 2.40 1.09", "140 In2GaZn 140 0.9 1.86 1.55", "141 In2GaZn 141 0.6 2.61 1.99", "142 GaZn3 142 1.3 1.20 1.04", "143 InGaZn2 143 1.3 2.96 2.96", "144 In2GaZn 144 0.6 1.33 1.04", "145 In2GaZn 145 1.0 1.84 1.84", "146 InGaZn2 146 1.4 1.13 0.84", "147 In2Ga2 147 1.1 1.95 1.40", "148 InGa2Zn 148 0.5 0.93 0.88", "149 In2Zn2 149 1.5 2.61 2.61", "150 In2Ga 150 1.0 2.39 2.09", "151 Ga2Zn 151 1.2 2.80 2.80", "152 In3 152 1.2 0.70 0.70", "153 In2GaZn 153 1.2 0.82 0.82", "154 In2Ga 154 1.2 1.72 1.72", "155 InGa3 130 1.8 0.00 none", "156 In2Ga 156 0.9 1.97 1.96", "157 In2Ga 157 0.9 2.50 2.50", "158 In2Ga2 164 2.1 0.69 1.70", "159 InGa2Zn 159 0.8 1.47 1.37", "160 InGaZn 130 2.6 0.00 none", "161 In3Ga 153 1.5 0.82 0.59", "162 InGaZn 162 1.0 2.18 1.79", "163 InGaZn 163 0.9 3.19 2.07", "164 In2Ga 164 0.7 0.69 0.69", "165 InGa2 165 0.9 2.98 2.98", "166 InGaZn 166 0.9 2.10 1.50", "167 In2Zn2 152 3.2 0.70 2.97"], "after_a_plain_relaxation": {"mean_eV": 1.64, "standard_deviation_eV": 0.73, "mean_by_metals_eV": {"In3Ga": "1.05 at 5 sites", "InGa2Zn": "1.10 at 6 sites", "In2Zn": "1.40 at 3 sites", "In3": "1.52 at 6 sites", "In2Ga": "1.56 at 10 sites", "GaZn2": "1.68 at 5 sites", "InGaZn2": "1.70 at 6 sites", "InGaZn": "1.73 at 13 sites", "In2Zn2": "1.81 at 6 sites", "GaZn3": "1.87 at 3 sites", "Ga2Zn": "1.88 at 8 sites", "In2GaZn": "1.88 at 7 sites", "InGa2": "1.90 at 6 sites", "Ga2Zn2": "2.24 at 3 sites"}}}, "cell's_gap_eV": {"r²SCAN": 1.54, "HSE06": 2.65, "DD-PBE0": 3.6, "HISS": 3.55, "HSE06, relaxed": 2.73}, "lowest_at_charge_+2": [{"site": "O 130 (Ga2Zn)", "its_metals_in_the_perfect_film_(and_how_many_O_each_has)": "Ga at 1.93 Å (4 O), Zn at 1.95 Å (5 O), Ga at 1.97 Å (5 O)", "film's_change": {"furthest_move": "O by 0.82 Å", "move_over_0.5_Å": "1 O", "bonds_broken": "1 In–O and 1 Ga–O"}, "atoms_within_3.5_Å_xyz": "O -1.79 0.04 -0.07; Ga -1.41 -1.24 -1.34; Zn 2.24 0.50 -0.62; Ga -1.60 0.39 1.73; O 2.09 -0.21 1.26; O -0.55 -2.49 -0.33; O -0.26 1.59 2.29; Ga 1.34 0.66 2.71; O -1.41 2.82 -0.13; O 1.66 0.98 -2.52; O -1.16 -0.56 -3.02; O 2.71 -1.36 -1.27; O -1.84 -1.30 2.49; In 1.40 -3.03 -0.87; Zn -0.04 0.96 -3.33; Zn -1.62 -2.81 1.22", "formation_energy_eV": {"r²SCAN": 2.13, "HSE06": 2.27, "DD-PBE0": 3.09, "HISS": 3.1, "HSE06, relaxed": 2.33}}, {"site": "O 130 (Ga2Zn)", "its_metals_in_the_perfect_film_(and_how_many_O_each_has)": "Ga at 1.93 Å (4 O), Zn at 1.95 Å (5 O), Ga at 1.97 Å (5 O)", "film's_change": {"furthest_move": "O by 0.91 Å", "move_over_0.5_Å": "2 O", "bonds_broken": "1 In–O and 1 Ga–O", "bonds_made": "1 Zn–O"}, "atoms_within_3.5_Å_xyz": "O -1.69 0.06 -0.10; Ga -1.40 -1.26 -1.35; Zn 2.18 0.54 -0.66; Ga -1.58 0.40 1.72; O 2.12 -0.18 1.24; O -0.57 -2.53 -0.35; O -0.24 1.60 2.26; Ga 1.36 0.67 2.70; O 1.52 0.99 -2.52; O 2.69 -1.33 -1.28; O -1.46 2.94 -0.10; O -1.18 -0.63 -3.05; O -1.84 -1.30 2.47; Zn -0.33 1.11 -3.14; In 1.40 -3.03 -0.89; Zn -1.62 -2.81 1.22", "formation_energy_eV": {"r²SCAN": 2.18, "HSE06": 2.37, "DD-PBE0": 3.2, "HISS": 3.29, "HSE06, relaxed": 2.43}}], "lowest_at_charge_0,_from_216_starts": [{"site": "O 75 (In3)", "trapped_electrons": {"of_the_highest_filled_level": "In with 3 O has 31% (and gains 0.84 e), In with 5 O has 10% (and gains 0.28 e)", "closest_of_those_metals": "In–In at 3.09 Å, against 3.60 in the perfect film"}, "film's_change": {"furthest_move": "In by 0.37 Å"}, "atoms_within_3.5_Å_xyz": "In -1.16 -1.12 -0.32; In 0.05 1.61 -1.11; In 0.46 1.19 2.12; O 1.24 2.23 0.53; O 1.80 -0.37 2.35; O -1.71 2.47 -0.07; O -3.08 -0.20 -0.27; O -1.58 -2.32 1.44; O -1.44 0.66 2.76; O -1.70 1.40 -2.49; O 1.78 1.81 -2.40", "formation_energy_eV": {"r²SCAN": 2.98, "HSE06": 2.74, "DD-PBE0": 2.79, "HISS": 3.11, "HSE06, relaxed": 2.74}}, {"site": "O 100 (InZn2)", "trapped_electrons": {"of_the_highest_filled_level": "In with 4 O has 24% (and gains 0.75 e), Zn with 3 O has 18% (and gains 0.35 e)", "closest_of_those_metals": "In–Zn at 2.68 Å, against 3.39 in the perfect film"}, "film's_change": {"furthest_move": "In by 0.41 Å"}, "atoms_within_3.5_Å_xyz": "In -0.90 -0.89 -1.06; Zn -0.10 1.59 -0.44; Zn 1.14 -0.03 2.01; O 0.57 1.79 1.46; O -0.94 -2.61 0.06; O 1.26 -1.83 -2.06; O 2.91 0.39 1.21; O 2.43 1.01 -1.85; O -2.08 2.40 -0.55; O -3.06 -0.21 -1.41; Zn 0.41 -3.24 1.19", "formation_energy_eV": {"r²SCAN": 3.06, "HSE06": 2.84, "DD-PBE0": 2.9, "HISS": 3.24, "HSE06, relaxed": 2.84}}], "level_(+2/0)_from_the_conduction_edge_eV": {"r²SCAN": 0.43, "HSE06": 0.23, "DD-PBE0": -0.15, "HISS": 0.0, "HSE06, relaxed": 0.2}, "methods_agree_on_its_sign": false, "notes": ["The defect was undone at 31 minima of charge +2, and the film gained under 0.05 eV at each."], "run_times": ["rough r²SCAN relaxations of a search, in our DFT code, 93 runs (167 to 168 atoms): 55 to 913 s each on 4 vCPUs (AMD EPYC, Intel Xeon).", "relaxations with a learned potential, and not DFT, 2 runs (167 atoms): 91 to 94 s each on one shared H100.", "anneals by molecular dynamics, and relaxations with a learned potential, and not DFT, 2 runs (167 atoms): 286 to 336 s each on one shared H100.", "r²SCAN single points at the search's sites, with the search for lower states, in our DFT code, 5 runs (167 atoms): 51 to 109 s each on one H200.", "r²SCAN single points at the search's sites, with the search for lower states, in our DFT code (167 atoms): 90 s on one H100.", "rough r²SCAN relaxations of a search, in our DFT code, 26 runs (167 atoms): 25 to 51 s each on one H200.", "rough r²SCAN relaxations of a search, in our DFT code (167 atoms): 39 s on one H100.", "r²SCAN relaxation and single point, in our DFT code, 7 runs (167 to 168 atoms): 12 to 21 s each on one H200.", "single points in HSE06, DD-PBE0, HISS, with the search for lower states, in our DFT code, 15 runs (167 to 168 atoms): 37 to 52 s each on one H200.", "HSE06 relaxation and single point, in our DFT code, 7 runs (167 to 168 atoms): 20 to 43 s each on one H200.", "single points in r²SCAN, HSE06, DD-PBE0, HISS, with the search for lower states, in our DFT code (168 atoms): 118 s on one H200.", "single points in HSE06, with the search for lower states, in our DFT code (168 atoms): 38 s on one H200.", "the whole cell's rough r²SCAN force constants, by finite differences, in our DFT code, 12 runs (167 atoms): 117 to 157 s each on one H200.", "r²SCAN saddle search and single point, in our DFT code, 7 runs (167 atoms): 13 to 25 s each on one H200.", "HSE06 saddle search and single point, in our DFT code, 7 runs (167 atoms): 26 to 43 s each on one H200.", "r²SCAN saddle search and single point, in our DFT code (167 atoms): 15 s on one H100.", "HSE06 saddle search and single point, in our DFT code (167 atoms): 29 s on one H100.", "the molecule O₂ in each method, in our DFT code (2 atoms): 231 s on 8 vCPUs (AMD EPYC).", "r²SCAN relaxation and single point, in our DFT code (167 atoms): 143 s on 8 vCPUs (AMD EPYC).", "single points in HSE06, DD-PBE0, HISS, with the search for lower states, in our DFT code (167 atoms): 56 s on one H100.", "HSE06 relaxation and single point, in our DFT code (167 atoms): 22 s on one H100."]}